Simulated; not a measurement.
{"formula": "AgPb2PuO6", "space_group": "R3", "property": "magnetic ordering temperature, exchange couplings and magnons", "method": {"name": "r²SCAN+U (U = 1 eV on Pu) fit to collinear orders' energies, with a classical Monte Carlo", "program": "The DFT code and UppASD 6.0.2", "known_error": "Our tests had too few crystals with such spins to give its error."}, "notes": ["The couplings are from the energies of collinear orders, with the relaxed crystal held. 12 runs were made, in cells of up to 40 atoms. The k-meshes have 16 to 36 points.", "The Curie–Weiss temperature is much rougher than an ordering temperature, and can have the wrong sign where couplings compete.", "With the same couplings, quantum spins S would have mean-field and Curie–Weiss temperatures (S + 1)/S times as large as these classical ones.", "With a U the couplings and magnons may still be too strong. Classical spins order too low, which can hide that in the temperature.", "The remaining notes are on the crystal's structure and ground state.", "With spin–orbit coupling a gap in r²SCAN+U is usually too narrow, so it needn't be nearer the real one than the gap without.", "r²SCAN+U can choose the wrong magnetic order, or give one to a crystal that really has none."], "caution": "Some of these results are doubtful; see the notes after them.", "values": {"neel_temperature_K": null}, "structure": {"cell": {"a": 6.081, "c": 14.416}, "sites": [["Ag", "3a", 0, 0, 0], ["Pb", "3a", 0, 0, 0.2289], ["Pb", "3a", 0, 0, 0.7419], ["Pu", "3a", 0, 0, 0.512], ["O", "9b", 0.0444, 0.7627, 0.598], ["O", "9b", 0.0887, 0.3567, 0.1052]], "relaxed_in": "r²SCAN+U (U = 1 eV on Pu)", "starting_structure": "a calculated one from the Alexandria database"}, "ground_state": {"method": "r²SCAN+U", "program": "dft", "energy_above_hull_meV_per_atom": 163, "magnetic_order": "antiferromagnetic"}, "notes_on_the_results": {"notes": ["Because of the f moments of Pu, none of the figures below is given as a value.", "They are fitted to E = −Σ J e·e over pairs of unit vectors, so a positive J favours parallel spins. There are 3 couplings, out to 8.5 Å, which take in those of longer bonds. The fit misses the energies by 0.03 meV per spin, where those energies span 5.2 meV per spin. The spins are Pu 1.0 μB, as their shares of the net moment when all are parallel. Spin–orbit coupling is left out, and the functional describes the f moments of Pu badly, so what follows may be far from the truth.", "The chief couplings in meV, each with the first atom's number of such neighbours and how their spins lie: Pu–Pu −0.54 (6 at 5.95 Å, opposed), −0.21 (6 at 6.08 Å, parallel), −0.33 (6 at 8.51 Å, opposed).", "All of one atom's couplings add up to: Pu +3.94 meV. In such a sum each counts as positive where it favours this order. In the model, parallel spins lie 5.2 meV per spin above this order, with the structure held.", "In the model this order is stable against every small turn, so no spiral, canting or other order lies lower.", "In a classical Monte Carlo (UppASD) it orders at 12 K, against 15 K in mean field. The Curie–Weiss temperature is −25 K for these classical spins.", "Magnons, by UppASD's linear spin-wave theory without anisotropy: their band is 10 meV wide, and long waves travel at 7.6 km/s in the fastest direction and 4.7 in the slowest.", "The remaining notes are on the crystal's structure and ground state.", "The ground state's moments on plutonium are the spins alone, without the orbital moments that spin–orbit coupling brings. The real moments on plutonium, and their order, may be quite different, or they may vanish."]}, "run_times": {"this_property": ["r²SCAN+U single point, 2 runs (20 atoms, 32 k-points, spin-polarised): 92 s to 2.1 min each on 4 vCPUs (Intel Xeon).", "r²SCAN+U single point, 10 runs (spin-polarised): from 56 s (20 atoms, 36 k-points) to 2.6 min (40 atoms, 3×3×3 k-mesh) on 16 vCPUs, summing to 14 min.", "UppASD, classical Heisenberg Monte Carlo temperature scan with the model's ground state and spin waves (2 spins and 18 couplings per cell, supercells of some thousands of spins): 26 s on 16 vCPUs (AMD EPYC).", "Together these used 4.2 vCPU-hours."]}}